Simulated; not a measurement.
{"formula": "LaS2", "space_group": "Pnma", "property": "point defect", "of": {"defect": "P on S's site", "site": ["S", "4c", 0.3939, 0.25, 0.1432]}, "method": {"name": "r²SCAN supercell at one k-point, searched from several starting structures in PBEsol, corrected for its size, and set against HSE06's band edges", "program": "VASP 6.6.1, with our DFT code for the band edges and the permittivity, and pydefect 0.10.1 for the correction", "known_error": "Twenty-four acceptors' levels were 0.26 eV from measured ones on average, and mostly too deep; formation energies were 0.5 eV off for Schottky and Frenkel pairs, nearly all in halides, and a like calculation of neutral oxygen vacancies was 0.8 eV off."}, "caution": "Some of these results are doubtful; see the notes after them.", "values": {"host_band_gap_eV": 1.3, "stable_charges": [1, -1], "further_charges_may_be_stable": true, "transition_levels": [{"charges": "+1/-1", "above_valence_band_eV": 0.29, "below_conduction_band_eV": 1.02}], "formation_energy_with_fermi_level_at_valence_band_top_eV": {"+2": 1.83, "+1": 1.42, "-1": 2.0}, "formation_energy_with_fermi_level_in_mid_gap_eV": 1.35, "growth_for_these_energies": {"favours_the_defect": "most", "chemical_potentials_from_elements_at_0_K_eV": {"P": -0.92, "S": -0.3}, "in_equilibrium_with": ["solid La₁₀S₁₉ from the Materials Project", "solid LaPS₄ from the Materials Project"]}}, "structure": {"cell": {"a": 8.185, "b": 16.42, "c": 4.165}, "sites": [["La", "8d", 0.1301, 0.1116, 0.2161], ["S", "4c", 0.0995, 0.25, 0.6591], ["S", "4c", 0.3939, 0.25, 0.1432], ["S", "8d", 0.1255, 0.5672, 0.2378]], "relaxed_in": "r²SCAN", "starting_structure": "a calculated one from the Materials Project"}, "ground_state": {"method": "r²SCAN", "program": "our DFT code", "energy_above_hull_meV_per_atom": 0, "magnetic_order": "none"}, "notes_on_the_results": {"notes": ["Charges from +3 to −1 were calculated, in a supercell of 96 atoms whose images lie 11.7 Å apart. There, at one mean-value k-point, away from Γ, VASP relaxed 16 defect structures with PBEsol, and then, with r²SCAN, the best at each charge that the defect held. A relaxation stops, often at its first step in the second functional, once it is predicted to gain under 4 meV more in the first or 8 meV in the second, and that gain is counted. One that runs out of steps may have up to 50 meV left. The size correction (after Kumagai and Oba) uses a static permittivity of 16.3 to 19.6 by axis. Of three sites it is on the one that is lowest at a charge of −1, by 0.22 and 2.07 eV in PBEsol. Its other charges were started only there, and on another site its levels may differ.", "Aligned by the mean electrostatic potential, HSE06's valence-band top lies 0.34 eV below r²SCAN's, and its conduction-band bottom 0.03 eV above r²SCAN's, whose gap is 0.93 eV with the supercell's settings. Unless it is said below, a deep level stays put while those edges move, so its depth changes by that edge's shift.", "The level (+1/−1) is where those two charges cross, but the charge 0 may be stable between them, since not every starting structure settled in the search for a distortion that traps its hole. The charge of +1 may not be stable at all, since the state at a charge of 0 may lie lower.", "At a charge of −1, it has 2 S at 2.13 Å, where S had 1 S at 2.10 Å, and one S atom has moved 0.8 Å towards the defect's site. At a charge of +1, it has 2 S at 2.09 to 2.33 Å, where S had 1 S at 2.10 Å, and lies 0.5 Å off the site.", "Much of the conduction-band bottom lies on La, whose 4f levels r²SCAN misplaces, so the defect's levels are less sure than usual. Not every starting structure settled in the search for a distortion that traps a hole at a charge of −1, so a lower state at a charge of 0 may have been missed.", "These further numbers aren't settled. A state at a charge of 0 isn't counted, since some of the charge is in a band. If it is counted, then by r²SCAN's own states, at +2, +1, 0 and −1, (0/−1) lies 0.01 eV inside the valence band. A carrier in a wide orbital is counted from its band edge there, and moves with it from r²SCAN to HSE06. The energy of so spread a hole depends on the cell. At its one k-point, the perfect crystal's highest filled level lies 0.33 eV below the valence-band top. At a charge of 0 the search for a trapped hole found one that is bound by 0.34 eV, but its atoms hadn't come to rest. The distortion that traps the hole costs 0.39 eV, so that its light would peak at 0.58 eV.", "At a charge of +2, where it isn't stable, the last carriers may be the band's own, which only so small a cell holds near the defect. Only the nearest neighbours are listed, so longer bonds may be left out.", "The remaining notes are on the crystal's structure and ground state.", "The crystal's relaxation began in space group Pna2_1 with 24 atoms in the primitive cell, and ended within 0.03 Å of the higher symmetry of space group Pnma.", "At its size, the gap in r²SCAN is typically 20 to 40% too narrow, by our tests, and can be under half the real one."]}, "run_times": {"this_property": ["Our DFT code, r²SCAN single point (24 atoms, 16 k-points): 20 s on 4 vCPUs (AMD EPYC).", "Our DFT code, HSE06 single point with band energies (24 atoms, 30 k-points, bands at 1 k-point): 3.4 min on 32 vCPUs (AMD EPYC).", "Our DFT code, r²SCAN single point with band energies (24 atoms, 32 k-points, bands at 4 k-points): 36 s on 4 vCPUs (AMD EPYC).", "Our DFT code, r²SCAN DFPT Γ-point phonons, permittivity and Born charges with their ground state (24 atoms, 40 k-points, further k-points of its own for the field's response): 2.6 min on 16 vCPUs (AMD EPYC).", "pydefect, finite-size charge corrections, 34 runs: 2 to 6 s each on 4 vCPUs (AMD EPYC), summing to 98 s.", "Its runs, timed or not, include those on the perfect crystal, and any on an element, but not those behind its hull of competing phases."]}}